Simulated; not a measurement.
{"formula": "Ba4Ta2O9", "space_group": "P6_3/m", "property": "refractive index and optical absorption", "method": {"name": "r²SCAN by independent particles, moved to HSE06's gap, without excitons, local fields, phonons or spin–orbit coupling", "program": "dft", "known_error": "In our tests on 54 crystals with direct gaps over 1.2 eV, it missed the refractive index measured below the gap by 3% on average, while Abbe numbers were about a quarter too high, and absorption near the edge was often only half the measured."}, "notes": ["The onsets share the error of HSE06's gap. In our tests on 35 oxides of early transition metals to which it gave over 4 eV, HSE06's gap was always wider than the measured one, mostly an edge of absorption, by 1.0 eV on average.", "The remaining notes are on the crystal's structure and ground state.", "In a wide-gap oxide of Ti, V, Nb, Ta, Mo or W, the gap in r²SCAN is typically 0 to 15% below the measured edge of absorption, by our tests."], "structure": {"cell": {"a": 6.095, "c": 16.527}, "sites": [["Ba", "2a", 0, 0, 0.25], ["Ba", "2b", 0, 0, 0], ["Ba", "4f", "1/3", "2/3", 0.1336], ["Ta", "4f", "1/3", "2/3", 0.6596], ["O", "6h", 0.4738, 0.046, 0.25], ["O", "12i", 0.109, 0.3562, 0.6084]], "relaxed_in": "r²SCAN", "starting_structure": "a calculated one from the Materials Project"}, "values": {"refractive_index_at_long_wavelengths": 1.9, "electronic_permittivity": 3.62, "refractive_index_at_589_nm": 1.94, "refractive_index_at_589_nm_by_polarisation": {"across c": 1.96, "along c": 1.89}, "birefringence_at_long_wavelengths": 0.064, "birefringence_at_589_nm": 0.068, "abbe_number": 40, "onset_of_direct_absorption_at_1_per_μm_eV": 5.74, "onset_above_band_gap_eV": 0.15, "onset_of_direct_absorption_at_10_per_μm_eV": 6.22, "direct_absorption_at_589_nm_per_μm": 0, "efficiency_of_an_ideal_solar_cell_0.5_μm_thick_by_direct_absorption_percent": 0.0}, "ground_state": {"method": "r²SCAN", "program": "dft", "energy_above_hull_meV_per_atom": 0, "magnetic_order": "none"}, "notes_on_the_results": {"notes": ["Every transition is moved up by 1.03 eV, which makes the least direct gap 5.62 eV, as in HSE06. The band gap in HSE06 is 5.59 eV, and without phonons nothing is absorbed between the two.", "The transition across r²SCAN's least direct gap, at M, is weak: its Kane energy 2|p|²/m is 0.13 eV, as a mean over polarisations (0.20 across c and 0.00 along c). The first transition at that point whose mean Kane energy is 1 eV or more lies 1.02 eV higher.", "Some polarisation reaches 1 per μm at 5.70 eV, and at 5.95 eV all of them do, a spread of 0.25 eV. By axis, it is first reached at 5.70 eV across c and 5.95 eV along c.", "Up to 13 eV, the mean ε₂, smoothed, has peaks of 4.9 at 8.2 eV, 4.5 at 9.2 eV, 4.0 at 10.4 eV and 3.7 at 11.9 eV."]}, "run_times": {"this_property": ["HSE06 single point with band energies (30 atoms, 18 k-points, bands at 1 k-point): 99 s on 16 vCPUs (AMD EPYC).", "r²SCAN single point with independent-particle optics, 2 runs (30 atoms, 50 k-points): 26 s (1 k-point for the optics, 124 empty bands) and 13 min (166 empty bands) on 4 vCPUs (AMD EPYC).", "Together these used 79 vCPU-minutes."]}}